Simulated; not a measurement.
{"formula": "MnNpBr5", "space_group": "C2/c", "property": "refractive index and optical absorption", "method": {"name": "r²SCAN+U+rVV10 by independent particles, moved to HSE06's gap, without excitons, local fields, phonons or spin–orbit coupling", "program": "dft", "known_error": "We have no test on magnets, and in our tests on 54 other crystals with direct gaps over 1.2 eV, it missed the refractive index measured below the gap by 3% on average."}, "notes": ["Spin–orbit coupling, which is left out, splits a partly filled f shell, and may change the gap and this spectrum markedly.", "The onsets share the error of HSE06's gap. We have no test on such magnets, and in our tests on four magnetic dioxides of actinides HSE06 missed the measured gap by 0.3 eV on average.", "The remaining notes are on the crystal's structure and ground state.", "A partly filled 5f shell has several states in r²SCAN, and a calculation can end in one that is up to 0.1 eV per atom above the lowest, with another gap and another ranking of the magnetic orders.", "The ground state's moments on neptunium are the spins alone, without the orbital moments that spin–orbit coupling brings. The real moments on neptunium, and their order, may be quite different, or they may vanish.", "r²SCAN puts the filled 5f levels of neptunium too high and the empty ones too low, so the real gap may be much wider than r²SCAN's, as it was by 1.5 to 2 eV in our tests of three dioxides.", "r²SCAN+U+rVV10 can choose the wrong magnetic order, or give one to a crystal that really has none."], "caution": "The crystal's structure or ground state is in some doubt; see the notes after the results.", "values": {"refractive_index_at_long_wavelengths": 1.79, "electronic_permittivity": 3.22, "refractive_index_at_589_nm": 1.83, "refractive_index_at_589_nm_by_polarisation": {"at 9° from a": 1.8, "along b": 1.82, "nearly perpendicular to the ab plane": 1.87}, "birefringence_at_long_wavelengths": 0.059, "birefringence_at_589_nm": 0.07, "abbe_number": 29, "onset_of_direct_absorption_at_1_per_μm_eV": 3.67, "onset_above_band_gap_eV": 0.19, "onset_of_direct_absorption_at_10_per_μm_eV": 4.78, "direct_absorption_at_589_nm_per_μm": 0, "efficiency_of_an_ideal_solar_cell_0.5_μm_thick_by_direct_absorption_percent": 0.6}, "structure": {"cell": {"a": 10.86, "b": 9.477, "c": 11.061, "beta": 118.2}, "sites": [["Mn", "4e", 0, 0.1624, 0.25], ["Np", "4c", 0.25, 0.25, 0], ["Br", "4e", 0, 0.6867, 0.25], ["Br", "8f", 0.1184, 0.3336, 0.1627], ["Br", "8f", 0.169, 0.0445, 0.4704]], "relaxed_in": "r²SCAN+U+rVV10 (U = 1.7 eV on Mn)", "starting_structure": "a calculated one from the Alexandria database"}, "ground_state": {"method": "r²SCAN+U+rVV10", "program": "dft", "energy_above_hull_meV_per_atom": 138, "magnetic_order": "ferromagnetic", "kind_of_order_is_decided_in_this_method": false}, "notes_on_the_results": {"notes": ["Every transition is moved up by 1.83 eV, which makes the least direct gap 3.56 eV, as in HSE06. The band gap in HSE06 is 3.48 eV, and without phonons nothing is absorbed between the two.", "The transition across r²SCAN+U+rVV10's least direct gap, at Γ, is forbidden or nearly so: its Kane energy 2|p|²/m is under 0.01 eV. The first transition at that point whose mean Kane energy is 1 eV or more lies 2.58 eV higher.", "Some polarisation reaches 1 per μm at 3.65 eV, and at 4.01 eV all of them do, a spread of 0.37 eV. The first polarisation lies at 53° from c and the last at 28° from a, 87° apart. In between, the strongest absorption falls back to 1.5 per μm, at 3.84 eV.", "Up to 11 eV, the mean ε₂, smoothed by 0.1 eV, has peaks of 0.31 at 4.0 eV, 1.3 at 5.0 eV, 3.5 at 7.1 eV and 3.9 at 9.7 eV.", "The shift exceeds the gap that it corrects, so the strength of the absorption near the edge is uncertain. Where that absorption is strong, the index is uncertain too, even at long wavelengths. In a magnet one shift for all transitions is crude, and those within an ion's own shell, which colour many such crystals, are missing. With Np, spin–orbit coupling could lower the edge by anything from almost nothing to about 1.2 eV, and no value from this spectrum is corrected for that. If p, d or f levels of Np form a band edge, spin–orbit coupling mixes them, which can brighten a weak or forbidden transition, though not one that parity forbids, and can shrink the spread between polarisations. r²SCAN+U+rVV10 misplaces the f levels of Np, so the transitions from or to them are unreliable.", "The remaining notes are on the crystal's structure and ground state.", "The crystal's relaxation moved far from the starting structure.", "The magnetic order is undecided, since the lowest states are too close to rank with confidence.", "The magnetic order is in doubt, since the runs that ranked the orders may have filled the orbitals differently."]}, "run_times": {"this_property": ["HSE06 single point with band energies (14 atoms, 18 k-points, bands at 6 k-points, spin-polarised): 9.6 min on 16 vCPUs (Intel Xeon).", "HSE06 single point with band energies (14 atoms, 18 k-points, bands at 6 k-points, spin-polarised): 6.0 min on 32 vCPUs (Intel Xeon).", "PBEsol+U single point, with its SCF unconverged (14 atoms, 9 k-points, spin-polarised): 96 s on 4 vCPUs (Intel Xeon).", "PBEsol+U single point, 2 runs (14 atoms, 9 k-points, spin-polarised): 21 s to 3.7 min each on 4 vCPUs (Intel Xeon).", "PBEsol+U search for the lowest filling of the orbitals (14 atoms, 9 k-points, spin-polarised, light settings): 2.5 min on 4 vCPUs (Intel Xeon).", "r²SCAN+U+rVV10 single point with independent-particle optics, 2 runs (14 atoms, 96 k-points, spin-polarised): 9.5 min (1 k-point for the optics, 63 empty bands) and 27 min (120 empty bands, k·p interpolation between the k-points) on 16 vCPUs (Intel Xeon).", "Together these used 16 vCPU-hours."]}}